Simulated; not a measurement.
{"series": "Ta in place of Si at the grain boundaries of CoSi2 (fluorite)", "what_changes": "the boundary", "about": "These values are gathered from the members' own records, and the series may have further members that aren't given here. A pair of members is compared in the methods that have both. The methods disagree on it if two put it in opposite orders, each by more than any stated margin, and it's otherwise too close to tell if one is within that margin. Signs are counted likewise. A percentage is null where the mean size is within the margin. Agreement between methods doesn't show that they're right.", "quantities": [{"quantity": "segregation energy, in eV: the guest's lowest form at the boundary less its lowest in the bulk, so negative where it's bound", "methods_and_checks": ["r²SCAN relaxations, from a learned potential's search, with the other methods as single points on those structures, scaled to their own lattices. They're at 0 K, with one guest in a small periodic cell. A guest is kept to its named sort of site, in the bulk too, though it may prefer another. In our tests on 6 cases in conducting compounds, twice the area moved the lowest segregation energy by 0.03 eV on average (3% of the mean size, and at most 0.05 eV), and the change in the work of separation by 0.02 eV on average (2% of the mean size, and at most 0.03 eV). Harder searches on other potentials found a form over 0.05 eV lower, in the bulk or at the boundary, in 1 of 20 random cases, and on the faces in 1 of 20. The wider cells were of NiAl, RuAl and TiN, the searches were in those, ZrN and TaN, and neither had a silicide or an antisite. Too few measurements could be compared to pass or fail our segregation energies in conducting compounds. Against the only one, a loosely measured free energy in NiAl, r²SCAN bound the guest too strongly, by 438% of the measured size."], "members": [{"member": "Σ11 (113)[1-10] symmetric tilt boundary", "r²SCAN": -0.59, "PBEsol": -0.52, "RPBE": -0.49}, {"member": "Σ5 (310)[001] symmetric tilt boundary", "r²SCAN": -1.31, "PBEsol": -1.14, "RPBE": -1.03}], "agreement": {"margin": 0.05, "all methods": {"on_each_member's_sign": {"agree": 2, "disagree": 0}, "on_each_pair's_order": {"agree": 1, "disagree": 0}}, "PBEsol against r²SCAN": {"on_each_member's_sign": {"agree": 2, "disagree": 0}, "on_each_pair's_order": {"agree": 1, "disagree": 0}, "mean_difference": 0.12, "mean_absolute_difference_as_percent_of_the_mean_size": 12.6, "mean_absolute_difference_in_changes_between_members_as_percent_of_their_mean_size": 13.9}, "RPBE against r²SCAN": {"on_each_member's_sign": {"agree": 2, "disagree": 0}, "on_each_pair's_order": {"agree": 1, "disagree": 0}, "mean_difference": 0.19, "mean_absolute_difference_as_percent_of_the_mean_size": 20.0, "mean_absolute_difference_in_changes_between_members_as_percent_of_their_mean_size": 25.0}}}, {"quantity": "change in the ideal work of separation, in eV for each guest, when the boundary is parted into two free faces, with the guest in its lowest form on or just under either face", "methods_and_checks": ["r²SCAN relaxations, from a learned potential's search, with the other methods as single points on those structures, scaled to their own lattices. They're at 0 K, with one guest in a small periodic cell. A guest is kept to its named sort of site, in the bulk too, though it may prefer another. In our tests on 6 cases in conducting compounds, twice the area moved the lowest segregation energy by 0.03 eV on average (3% of the mean size, and at most 0.05 eV), and the change in the work of separation by 0.02 eV on average (2% of the mean size, and at most 0.03 eV). Harder searches on other potentials found a form over 0.05 eV lower, in the bulk or at the boundary, in 1 of 20 random cases, and on the faces in 1 of 20. The wider cells were of NiAl, RuAl and TiN, the searches were in those, ZrN and TaN, and neither had a silicide or an antisite. Too few measurements could be compared to pass or fail our changes to cohesion in conducting compounds. r²SCAN had the right sign for 0 of 2 guests that mechanical tests find to strengthen NiAl's boundaries, or for 2 of 2 with the guest left where the cut finds it. No other compound was checked."], "members": [{"member": "Σ11 (113)[1-10] symmetric tilt boundary", "note": "In r²SCAN, on the faces, the cell without the guest is magnetic, which may be an artefact. So its faces are metastable, and the value of a guest that disturbs them is unsure by up to about 0.6 eV.", "r²SCAN": -0.08, "PBEsol": 0.01, "RPBE": 0.09}, {"member": "Σ5 (310)[001] symmetric tilt boundary", "note": "Relaxed again without the guest, the host of the lowest form on the faces ends in another form, 0.17 eV below the clean parted cell in r²SCAN. The guest's energies there count from that host. If it takes that form only once the guest has gone, they're too high by as much. In r²SCAN and RPBE, on the faces, the cell without the guest is magnetic, which may be an artefact. So its faces are metastable, and the value of a guest that disturbs them is unsure by up to about 0.6 eV. ", "r²SCAN": -0.29, "PBEsol": -0.47, "RPBE": -0.37}], "agreement": {"margin": 0.05, "all methods": {"on_each_member's_sign": {"agree": 1, "disagree": 1}, "on_each_pair's_order": {"agree": 1, "disagree": 0}}, "PBEsol against r²SCAN": {"on_each_member's_sign": {"agree": 1, "disagree": 0, "too_close_to_tell": 1}, "on_each_pair's_order": {"agree": 1, "disagree": 0}, "mean_difference": -0.045, "mean_absolute_difference_as_percent_of_the_mean_size": 73.0, "mean_absolute_difference_in_changes_between_members_as_percent_of_their_mean_size": 128.6}, "RPBE against r²SCAN": {"on_each_member's_sign": {"agree": 1, "disagree": 1}, "on_each_pair's_order": {"agree": 1, "disagree": 0}, "mean_difference": 0.045, "mean_absolute_difference_as_percent_of_the_mean_size": 67.6, "mean_absolute_difference_in_changes_between_members_as_percent_of_their_mean_size": 119.0}}}]}